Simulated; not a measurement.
{"formula": "SiP2", "space_group": "Pa-3", "property": "relaxed structure and ground state", "method": {"name": "PBEsol", "program": "VASP 6.6.1", "in_general": "The crystal is relaxed with density functional theory in VASP, a plane-wave PAW code, using PBEsol, a GGA functional, with spin. DFT starts from a learned potential's guess (PET-MAD or PET-OMat) where that lies near the starting structure, and from the starting structure too where the guess goes far. A few collinear magnetic orders are tried wherever a moment survives, and the relaxation keeps the starting symmetry unless such an order lowers it. All this is at 0 K, for perfectly ordered crystals, without zero-point energy, spin–orbit coupling, a Hubbard U or long-range dispersion forces. VASP gives the energies, forces and stresses, and our own optimiser moves the atoms and the cell, with the stress corrected for the finite cutoff."}, "values": {"volume_Å3_per_atom": 15.38, "density_g_per_cm3": 3.24, "formation_energy_eV_per_atom": -0.213, "band_gap_eV": 0.0, "magnetic_order": "none"}, "structure": {"cell": {"a": 5.693}, "sites": [["Si", "4a", 0, 0, 0], ["P", "8c", 0.3905, 0.3905, 0.3905]], "relaxed_in": "PBEsol", "starting_structure": "a measured one from the Crystallography Open Database", "before_relaxation": {"space_group": "Pa-3", "cell": {"a": 5.691}, "sites": [["Si", "4a", 0, 0, 0], ["P", "8c", 0.3906, 0.3906, 0.3906]]}}, "measured": ["Measured at an unlisted temperature: a = 5.691 Å (Zeitschrift für Kristallographie 167, 1, 1984; COD 8104412). The relaxed volume is 0.1% larger. In the measured cell, the relaxed fractional coordinates put every atom within 0.01 Å of its measured place."], "notes_on_the_results": {"notes": ["Relaxed SiP₂: space group Pa-3, 12 atoms in the primitive cell, 15.38 Å³ per atom, 3.24 g/cm³", "Neighbours: Si has 6 P at 2.39 Å [SiP₆ octahedron, angles 86 to 94°]. P has 1 P at 2.16 Å and 3 Si at 2.39 Å.", "Formation energy: −0.213 eV per atom, from Si (space group Fd-3m) and black P (space group Cmce; measured enthalpies start from red P or else from white P, which lies higher).", "Magnetism: no moments survive from a start with parallel spins.", "Band gap (PBEsol): none, so it is a metal. Its electrons could fill whole bands, but these overlap the next by at least 0.89 eV. The density of states at the Fermi level, averaged over about 0.1 eV, is 0.14 per eV per atom."]}, "run_times": {"this_calculation": ["VASP, PBEsol single point, 2 runs (12 atoms): 11 s (32 k-points, spin-polarised, light settings) and 18 s (250 k-points) on 16 vCPUs.", "The learned potential PET-OMat, finite-difference Hessian to precondition DFT's relaxation (12 atoms): 11 s on 4 vCPUs (AMD EPYC).", "VASP, PBEsol relaxation (12 atoms, 108 k-points, 3 steps): 21 s on 16 vCPUs (Intel Xeon).", "VASP, PBEsol single point with band energies (12 atoms, 250 k-points, bands at 65 k-points): 29 s on 16 vCPUs (AMD EPYC).", "Together these used 22 vCPU-minutes."]}}